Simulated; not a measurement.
{"formula": "La6Co3Ga", "space_group": "P2_1/m", "property": "Bader charges", "method": {"name": "r²SCAN, with Bader's analysis of the density", "program": "our DFT code", "known_error": "In our tests on over 100 crystals, our DFT code's and VASP's mean charges of an element differed by 0.01 e in the median, and by about 0.3 e at most, in perchlorates, where our DFT code's match a calculation with all the electrons."}, "notes": ["Sites are numbered by element in the order of the structure's list, and are given only where an element's atoms differ by 0.05 e or more.", "A Bader charge is not an oxidation state: in a salt it's usually smaller, and in an alloy it also counts how the atoms share the space.", "Our own script averages the atoms' charges, and gives any maximum of the density on a bond between two like atoms of a non-metal or metalloid to those atoms.", "Electrons between the atoms, as in an electride, count as an atom's unless the density has a maximum there.", "The remaining notes are on the crystal's structure and ground state.", "r²SCAN puts the magnetic metals Cr, Fe and Co too low in energy beside many of their compounds, so one that has been made can seem unstable, most of all where that element is among its competing phases."], "values": {"mean_charges_e": {"La": 0.99, "Co": -1.48, "Ga": -1.5}, "charges_of_unlike_sites_e": {"La1": 0.87, "La2": 0.94, "La3": 1.11, "La4": 1.05, "La5": 0.94, "La6": 1.03, "Co1": -1.48, "Co2": -1.44, "Co3": -1.52}, "mean_basin_volumes_Å3": {"La": 27.4, "Co": 25.4, "Ga": 35.2}}, "structure": {"cell": {"a": 11.776, "b": 3.979, "c": 12.435, "beta": 108.79}, "sites": [["La", "2e", 0.0426, 0.25, 0.401], ["La", "2e", 0.099, 0.25, 0.9335], ["La", "2e", 0.3621, 0.25, 0.5356], ["La", "2e", 0.583, 0.25, 0.9153], ["La", "2e", 0.716, 0.25, 0.2291], ["La", "2e", 0.7884, 0.25, 0.7483], ["Co", "2e", 0.0408, 0.25, 0.1649], ["Co", "2e", 0.3404, 0.25, 0.9106], ["Co", "2e", 0.8156, 0.25, 0.5071], ["Ga", "2e", 0.4472, 0.25, 0.3009]], "relaxed_in": "r²SCAN", "starting_structure": "a guess, made by putting other elements into a known structure and scaling its cell"}, "ground_state": {"method": "r²SCAN", "program": "our DFT code", "energy_above_hull_meV_per_atom": 149, "magnetic_order": "none"}, "run_times": {"this_property": ["Our DFT code, r²SCAN single point with Bader charges (20 atoms, 168 k-points): 2.2 min on 16 vCPUs (Intel Xeon)."]}}